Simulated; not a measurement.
{"formula": "Cs2PoI4", "space_group": "I4/mmm", "property": "refractive index and optical absorption", "method": {"name": "r²SCAN+rVV10 by independent particles, moved to HSE06's gap, without excitons, local fields, phonons or spin–orbit coupling", "program": "dft", "known_error": "In our tests on 54 crystals with direct gaps over 1.2 eV, it missed the refractive index measured below the gap by 3% on average, while Abbe numbers were about a quarter too high, and absorption near the edge was often only half the measured."}, "notes": ["If p, d or f levels of Po and I form a band edge, spin–orbit coupling mixes them, which can brighten a weak or forbidden transition, though not one that parity forbids, and can shrink the spread between polarisations.", "The onsets share the error of HSE06's gap. In our tests on 150 semiconductors to which it gave 1 to 4 eV, HSE06 missed the measured gap by 0.3 eV on average, and was up to about 1 eV too narrow in ionic ones.", "Coordinates of k are in the reciprocal axes of the conventional cell.", "The remaining notes are on the crystal's structure and ground state.", "Rough estimates, from structures that learned potentials relaxed, put some other structures of this formula higher, and DFT didn't calculate them.", "Nearly all the compounds of Po from which the hull is built are copies of like elements' compounds, so a missing competing phase is likelier than usual."], "caution": "Some of these results are doubtful; see the notes after them.", "values": {"refractive_index_at_long_wavelengths": 2.08, "electronic_permittivity": 4.32, "refractive_index_at_589_nm": 2.24, "refractive_index_at_589_nm_by_polarisation": {"across c": 2.42, "along c": 1.8}, "birefringence_at_long_wavelengths": 0.466, "birefringence_at_589_nm": 0.621, "abbe_number": null, "onset_of_direct_absorption_at_1_per_μm_eV": 3.4, "onset_above_band_gap_eV": 1.12, "onset_of_direct_absorption_at_10_per_μm_eV": 3.45, "direct_absorption_at_589_nm_per_μm": 0, "efficiency_of_an_ideal_solar_cell_0.5_μm_thick_by_direct_absorption_percent": 6.5}, "structure": {"cell": {"a": 8.546, "c": 9.787}, "sites": [["Cs", "4d", 0, 0.5, 0.25], ["Po", "2a", 0, 0, 0], ["I", "8h", 0.2524, 0.2524, 0]], "relaxed_in": "r²SCAN+rVV10", "starting_structure": "a guess, made by putting other elements into another crystal's structure, with its cell estimated from like compounds, by learned potentials and a fit to DFT's volumes"}, "ground_state": {"method": "r²SCAN+rVV10", "program": "dft", "energy_above_hull_meV_per_atom": 47, "magnetic_order": "none"}, "notes_on_the_results": {"notes": ["Every transition is moved up by 0.56 eV, which makes the least direct gap 2.37 eV, as in HSE06. The band gap in HSE06 is 2.28 eV, and without phonons nothing is absorbed between the two.", "The transition across r²SCAN+rVV10's least direct gap, at a point near k = (0.54, 0, 0), is weak: its Kane energy 2|p|²/m is 0.03 eV, as a mean over polarisations (0.00 across c and 0.10 along c). The first transition at that point whose mean Kane energy is 1 eV or more lies 1.06 eV higher.", "Direct absorption that is under 1 per μm, but can still matter in a thick piece, begins at the least direct gap of 2.37 eV.", "Some polarisation reaches 1 per μm at 2.39 eV, and each has done so by 3.41 eV. But they don't all reach it at once until 5.05 eV. By axis, it is first reached at 3.40 eV across c and 2.39 eV along c.", "Up to 9 eV, the mean ε₂, smoothed by 0.1 eV, has peaks of 9.3 at 4.0 eV, 1.6 at 5.7 eV and 5.1 at 8.4 eV.", "The mean index rises by 0.1486 from 656 to 486 nm, for an Abbe number of 8.3, which doesn't count, since the crystal absorbs at or near those wavelengths.", "Sunlight (AM1.5G) offers 9.3 mA/cm² above the band gap of 2.28 eV, of which a film 500 nm thick on a mirror, with no reflection at its front, absorbs 3.6 by direct transitions. With only the radiative loss of a perfect absorber with that gap, a film's efficiency would be 6.5%.", "Spin–orbit coupling, which is left out, widens the least direct gap by 0.15 eV, and may move the onsets by as much.", "The remaining notes are on the crystal's structure and ground state.", "Spin–orbit coupling narrows the gap in r²SCAN+rVV10 little, if at all. In our tests on such compounds of Pb, Bi or Po, that gap was typically 20 to 30% narrower than HSE06's, which may itself be too wide."]}, "run_times": {"this_property": ["HSE06 single point with band energies (7 atoms, 3×3×3 k-mesh, bands at 6 k-points): 37 s on 16 vCPUs (Intel Xeon).", "r²SCAN+rVV10 single point with independent-particle optics, 2 runs (7 atoms, 75 k-points): 32 s (1 k-point for the optics, 18 empty bands) and 4.8 min (58 empty bands, k·p interpolation between the k-points) on 4 vCPUs (Intel Xeon).", "Together these used 31 vCPU-minutes."]}}